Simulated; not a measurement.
{"formula": "CuAg14Au", "space_group": "Amm2", "property": "Mössbauer parameters", "of": {"nucleus": "197Au"}, "method": {"name": "r²SCAN", "program": "dft", "known_error": "Those of linear gold(I) were 11 to 38% too small, and those of square-planar gold(III) up to 1.9 mm/s off, most of all where the measured one is near zero."}, "notes": ["Spin–orbit coupling is left out, which can move the gradients at and beside Au. In our tests it moved some heavy elements' by next to nothing, and Bi's in Bi₂Se₃ by over half."], "caution": "Some of these results are doubtful; see the notes after them.", "structure": {"cell": {"a": 9.454, "b": 5.749, "c": 9.991}, "sites": [["Cu", "2a", 0, 0, 0], ["Ag", "2b", 0.5, 0, 0.168], ["Ag", "2b", 0.5, 0, 0.6686], ["Ag", "4c", 0.2468, 0, 0.8362], ["Ag", "4c", 0.2516, 0, 0.3344], ["Ag", "4d", 0, 0.2496, 0.2516], ["Ag", "4e", 0.5, 0.2492, 0.9192], ["Ag", "8f", 0.2454, 0.2471, 0.0839], ["Au", "2a", 0, 0, 0.5002]], "relaxed_in": "r²SCAN", "starting_structure": "a calculated one from the Alexandria database"}, "values": {"sites": {"Au": {"isomer_shift_mm_per_s": null, "quadrupole_splitting_mm_per_s": -0.11}}}, "ground_state": {"method": "r²SCAN", "program": "dft", "energy_above_hull_meV_per_atom": 28, "magnetic_order": "none"}, "notes_on_the_results": {"notes": ["The parameters are for atoms at rest. Velocities are for the γ ray of 77.3 keV. The splitting has the sign of eQVzz, for the ground level's tabulated quadrupole moment Q of +547 mb (Stone, IAEA, INDC(NDS)-0833, 2021).", "At Au the isomer shift comes out as +1.39 mm/s.", "At Au, a coarser mesh of k-points changes the quadrupole splitting by 0.11 mm/s.", "So its gradient, in 10²¹ V/m², isn't given as a value: Vzz = −1.00 along c and η = 0.57.", "By Löwdin's projections in the DFT code, Au's d orbitals hold 9.80 electrons, and dxy + dx²−y² − (dxz + dyz)/2 − dz² is 0.00, with z along the axis of Vzz. These counts move charge from anions to cations, so they compare only between sites with like neighbours, and to about 0.03 electron. A positive imbalance makes Vzz more positive, but uneven p orbitals, which aren't counted, often outweigh it.", "The isomer shift is against a source in Pt, from the density at the nucleus by a straight line that is fitted to the measured shifts of 12 sites. It misses those by nearly a fifth of their range, so the shift isn't given as a value."]}, "run_times": {"this_property": ["r²SCAN single point with electric field gradients (16 atoms, 847 k-points): 98 s on 16 vCPUs (Intel Xeon).", "r²SCAN single point with electric field gradients on a coarser k-mesh as a check (16 atoms, 400 k-points): 3.1 min on 4 vCPUs (Intel Xeon).", "r²SCAN single point (16 atoms, 864 k-points): 2.6 min on 16 vCPUs (Intel Xeon).", "Together these used 81 vCPU-minutes."]}}